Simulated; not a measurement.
{"formula": "LiUNbO6", "space_group": "P2_1/c", "property": "lattice thermal conductivity", "of": {"temperature_K": 600}, "method": {"name": "the phonons' Boltzmann equation with three-phonon, four-phonon and isotope scattering, and wave-like tunnelling between branches, on forces from r²SCAN", "program": "The DFT code, phono3py 4.13 and FourPhonon 1.3, with our own scripts for the force constants", "known_error": "In our tests near 300 K, some in PBEsol, crystals that were too anharmonic for this method or had imaginary modes came out at 0.3 to 4 times the measured value."}, "notes": ["The crystal is taken as perfectly ordered, and any mixing of its elements on one kind of site, as in a solid solution, would usually lower the conductivity, and greatly if their masses differ widely.", "Wavevectors q are in the reciprocal axes of the conventional cell.", "The vibrations are calculated without spin–orbit coupling, which can shift them with such heavy atoms.", "The remaining notes are on the crystal's structure and ground state.", "Where empty 5f levels set the gap, that in r²SCAN can be far narrower than a hybrid functional's, and we haven't tested it against measurement.", "With spin–orbit coupling a gap in r²SCAN is usually too narrow, so it needn't be nearer the real one than the gap without."], "caution": "Some of these results are doubtful; see the notes after them.", "structure": {"cell": {"a": 10.244, "b": 6.439, "c": 7.551, "beta": 100.81}, "sites": [["Li", "4e", 0.0014, 0.0001, 0.3184], ["U", "4e", 0.307, 0.1987, 0.5786], ["Nb", "4e", 0.2748, 0.7493, 0.8192], ["O", "4e", 0.0975, 0.7483, 0.275], ["O", "4e", 0.1251, 0.161, 0.5332], ["O", "4e", 0.296, 0.0527, 0.2855], ["O", "4e", 0.3035, 0.0477, 0.868], ["O", "4e", 0.3107, 0.6745, 0.0788], ["O", "4e", 0.4875, 0.2176, 0.6249]], "relaxed_in": "r²SCAN", "starting_structure": "a calculated one from the Materials Project"}, "values": {"conductivity_W_per_m_K": null}, "ground_state": {"method": "r²SCAN", "program": "dft", "energy_above_hull_meV_per_atom": 0, "magnetic_order": "none"}, "notes_on_the_results": {"notes": ["The conductivity isn't settled, since at 600 K the calculated widths of its phonons are on average 9.0% of their frequencies, and we trust this perturbation theory only up to 8%. Without four-phonon scattering, whose calculated rates are unsure once they are so high, the mean width would be 5.3%. The fitted force constants give no imaginary phonon.", "The solution itself came to 2.07 W/(m K), as a mean over directions. That and the figures below may be far off, and count as no values. In our tests, crystals that were too anharmonic mostly came out at 0.4 to 0.9 times their measured conductivities, but CuI at 4 times. The force constants were fitted to the forces in 70 randomly displaced supercells, with Born charges found by perturbation theory with r²SCAN.", "By direction, the solution came to 1.46 W/(m K) along a, 2.31 along b and 2.47 along c.", "The heat capacity is 2.82 MJ/(m³ K). In displacements as large as classical thermal motion's, the cubic forces are 22% of the harmonic ones. The strongest bonds set that figure, which says little of a loosely held atom. Over all the modes, most of which carry little heat, the phonons' widths are on average 9.0% of their frequencies, and would be 5.3% without four-phonon scattering. Four-phonon collisions make 15% of the scattering of those that carry the heat.", "Half of the heat is carried by phonons below 60 cm⁻¹, and nine tenths below 563, in a spectrum that reaches 935. Half is carried by free paths of over 9.2 nm, in modes that hold 0.73% of the heat capacity. Half is carried by phonons that are faster than 2.6 km/s, and half by those that live longer than 2.9 ps. These medians follow whichever modes still carry the heat, so more scattering can raise them.", "By frequency, in steps of 100 cm⁻¹ from zero, the shares of the heat are 72, 11, 2, 2, 3, 2, 2 and 3%, with 4% above 800. By branch, counted from the lowest at each wavevector, the first 6 carry 18, 20, 16, 8, 6 and 2%, and the other 102 together 31%.", "These are the 8 modes with the largest shares of the heat on this mesh of 175 wavevectors, each with its number of equivalent wavevectors, its frequency, speed and lifetime, and their joint share: branch 1 at q = (1/5, 0, 0), ×2, 15 cm⁻¹, 2.2 km/s, 89 ps, 4.7%; branch 3 at q = (0, 1/7, 0), ×2, 49 cm⁻¹, 6.3 km/s, 6.8 ps, 3.5%; branch 3 at q = (0, 0, 1/5), ×2, 56 cm⁻¹, 5.5 km/s, 5.5 ps, 2.7%; branch 1 at q = (0, 0, 1/5), ×2, 21 cm⁻¹, 2.4 km/s, 28 ps, 2.6%; branch 2 at q = (1/5, 1/7, 0), ×4, 30 cm⁻¹, 3.1 km/s, 12 ps, 2.4%; branch 2 at q = (0, 1/7, 0), ×2, 26 cm⁻¹, 3.4 km/s, 16 ps, 2.4%; branch 3 at q = (1/5, 1/7, 0), ×4, 54 cm⁻¹, 5.8 km/s, 3.3 ps, 2.4%; branch 2 at q = (0, 1/7, 1/5), ×4, 38 cm⁻¹, 2.9 km/s, 11 ps, 2.3%. The modes nearest Γ also stand for the longer waves that the mesh misses, so their shares, and those of the lowest frequencies, depend on the mesh. The four-phonon rates are sampled at random, so the lifetime and share of a mode that is scattered mostly that way can be far off.", "It would be 13% higher without four-phonon scattering, the same with one isotope of each element, and the same by relaxation times. Tunnelling between modes gives 37% of it, or 0.76 W/(m K), which is left out of the shares of the heat above. Our own correction for the longest sound waves, which phono3py's mesh samples poorly, gives 10% of the conductivity. In grains of 100 nm, whose walls scatter every phonon, it is 1.86 W/(m K), or 90% as much. That includes 0.76 W/(m K) of tunnelling, which was calculated again with the walls' scattering added to the modes' widths. Of the heat in those grains, tunnelling aside, half is carried below 68 cm⁻¹ and nine tenths below 610, and the lowest three branches carry 47%. With tunnelling, the conductivity within such a grain is 1.28 W/(m K) along a, 2.10 along b and 2.24 along c. Tunnelling isn't calculated again for the mean values without four-phonon scattering and with one isotope of each element, but is held at 0.76 W/(m K).", "By the fitted force constants, the lowest optical mode at Γ is 53 cm⁻¹, moving the atoms mostly along c, with 68% of its kinetic energy on U, 16% on Nb and 15% on O; and the lowest mode of the waves that double the cell, at q = (1/2, 0, 0), is 31 cm⁻¹, moving the atoms mostly along c, with 59% of its kinetic energy on U, 21% on Nb and 19% on O. Under 40 cm⁻¹ the fit can be off by tens of cm⁻¹, and can hide a weak instability. A mode can be low because its atoms are heavy, so these shares needn't show which atom is held most loosely.", "At 600 K its phonons are strongly damped. Heat then also shifts their frequencies, which is left out, and can change the value by a third or more.", "A separate calculation of its harmonic spectrum, by frozen waves, found no imaginary mode at its own wavevectors.", "The remaining notes are on the crystal's structure and ground state.", "The ground state's band edges weren't searched for again with spin–orbit coupling, so its gap with that may be too wide."]}, "run_times": {"this_property": ["Drawing of randomly displaced supercells: 5 s on 4 vCPUs (AMD EPYC).", "r²SCAN single point, 74 runs: from 10 s (144 atoms, 2 k-points) to 84 s (180 atoms, 4 k-points) on 16 vCPUs, summing to 39 min.", "r²SCAN DFPT permittivity and Born charges with their ground state (36 atoms, 36 k-points, 144-point k-mesh for the field's response in a reduced basis): 4.2 min on 16 vCPUs (AMD EPYC).", "phono3py and FourPhonon, phonon Boltzmann transport with three-phonon scattering and randomly sampled four-phonon processes, after a fit of force constants to given forces (36 atoms, 175 three-phonon q-points): 21 min on 16 vCPUs (AMD EPYC).", "Together these used 17 vCPU-hours."]}}